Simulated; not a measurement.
{"formula": "ZnC4N6", "space_group": "Pnma", "property": "Seebeck coefficient against doping and temperature", "of": {"carriers": "holes"}, "method": {"name": "Boltzmann equation at a constant relaxation time, on HSE06's bands with spin–orbit coupling, as our own script fitted them to its levels and r²SCAN's", "program": "The DFT code and BoltzTraP2 26.3.1", "known_error": "In our only tests with gaps over 1 eV in r²SCAN, on three oxides and TiCoSb, whose gaps reach 2.2 eV, it fell short of all 14 measured coefficients, typically by a third."}, "notes": ["BoltzTraP2 interpolated the bands from 111 k-points that symmetry leaves distinct, and misses further points near the edges by about 2 meV.", "Each mass is that of one parabolic band with as many holes and the same conductivity or Seebeck coefficient.", "While one sign of carrier conducts, the coefficient depends on how the relaxation time changes with energy, and not on its length. The second set of values has scattering in proportion to the density of states, which in doped crystals missed measurements by more, nearly always falling short, and sometimes had the wrong sign.", "Doping only moves the Fermi level in the static crystal's bands, which is crude at 10²¹ per cm³. Phonon drag and polarons are left out, and whether the crystal can be so doped or so heated isn't calculated.", "The remaining notes are on the crystal's structure and ground state.", "The gap in r²SCAN+rVV10 is typically 20 to 30% too narrow, by our tests."], "caution": "Some of these results are doubtful; see the notes after them.", "structure": {"cell": {"a": 7.659, "b": 7.6, "c": 11.332}, "sites": [["Zn", "4c", 0.2163, 0.25, 0.1558], ["C", "4c", 0.0643, 0.25, 0.478], ["C", "4c", 0.3627, 0.25, 0.4724], ["C", "8d", 0.2258, 0.1007, 0.7755], ["N", "4c", 0.0042, 0.25, 0.0649], ["N", "4c", 0.1612, 0.25, 0.8039], ["N", "4c", 0.2155, 0.25, 0.5259], ["N", "4c", 0.4188, 0.25, 0.0525], ["N", "8d", 0.2261, 0.0425, 0.2569]], "relaxed_in": "r²SCAN+rVV10", "starting_structure": "a measured one from the Crystallography Open Database"}, "values": {"net_doping_per_cm3": [1e+18, 1e+19, 1e+20, 1e+21], "seebeck_coefficient_microvolt_per_K": {"300 K": [805, 607, 408, 208], "600 K": [835, 636, 438, 236], "900 K": [859, 661, 462, 262]}, "seebeck_coefficient_with_scattering_by_density_of_states_microvolt_per_K": {"300 K": [798, 600, 402, 214], "600 K": [851, 652, 454, 255], "900 K": [881, 683, 484, 286]}, "seebeck_coefficient_by_axis_microvolt_per_K": {"a": {"300 K": [796, 598, 399, 198], "600 K": [823, 624, 426, 224], "900 K": [848, 649, 450, 251]}, "b": {"300 K": [816, 618, 419, 218], "600 K": [844, 645, 446, 245], "900 K": [867, 668, 470, 270]}, "c": {"300 K": [746, 548, 350, 156], "600 K": [815, 616, 418, 222], "900 K": [845, 646, 448, 250]}}, "conductivity_over_relaxation_time_1e18_per_ohm_m_s": {"300 K": [0.003, 0.03, 0.3, 2.9], "600 K": [0.0022, 0.022, 0.22, 2.1], "900 K": [0.0018, 0.018, 0.18, 1.7]}, "conductivity_over_relaxation_time_by_axis_1e18_per_ohm_m_s": {"a": {"300 K": [0.0038, 0.038, 0.38, 3.6], "600 K": [0.0026, 0.026, 0.26, 2.4], "900 K": [0.002, 0.02, 0.2, 1.9]}, "b": {"300 K": [0.0048, 0.048, 0.48, 4.7], "600 K": [0.0039, 0.039, 0.39, 3.7], "900 K": [0.0033, 0.033, 0.33, 3.2]}, "c": {"300 K": [0.00032, 0.0031, 0.031, 0.25], "600 K": [0.00017, 0.0017, 0.017, 0.16], "900 K": [0.00013, 0.0013, 0.013, 0.12]}}, "fermi_level_below_the_valence_band_top_eV": {"300 K": [-0.19, -0.13, -0.07, 0.0], "600 K": [-0.42, -0.3, -0.18, -0.06], "900 K": [-0.66, -0.48, -0.3, -0.12]}, "conductivity_mass_in_electron_masses": {"300 K": [9.4, 9.4, 9.5, 9.9], "600 K": [13, 13, 13, 13], "900 K": [16, 16, 16, 16]}, "seebeck_mass_in_electron_masses": {"300 K": [11, 11, 11, 10], "600 K": [7.0, 7.0, 7.0, 6.5], "900 K": [5.7, 5.7, 5.6, 5.4]}, "highest_power_factor_over_relaxation_time_1e10_W_per_m_K2_s": {"300 K": 12, "600 K": 12, "900 K": 12}, "doping_at_that_power_factor_per_cm3": {"300 K": 1e+21, "600 K": 1e+21, "900 K": 1e+21}, "seebeck_coefficient_at_that_power_factor_microvolt_per_K": {"300 K": 208, "600 K": 236, "900 K": 262}, "gap_of_these_bands_eV": 6.1}, "ground_state": {"method": "r²SCAN+rVV10", "program": "dft", "energy_above_hull_meV_per_atom": 293, "magnetic_order": "none"}, "notes_on_the_results": {"notes": ["The holes are so heavy that they may hop rather than move in bands, which the calculation assumes.", "The bands are r²SCAN's, corrected by a fit to HSE06's own levels at 35 k-points. Near the edges the fit misses a point that is left out of it by about 4 meV, on average.", "The bands have a gap of 6.10 eV, against a gap of 5.15 eV in r²SCAN with spin–orbit coupling.", "Within 0.3 eV of their top, the valence bands have maxima at the zone-boundary point k = (0, 0.5, 0.5) (one valley, shared by 2 bands), at the zone-boundary point k = (0, 0.5, 0) (one valley, shared by 2 bands, 0.02 eV lower), at the zone-boundary point k = (0.5, 0, 0) (one valley, 0.03 eV lower), at the zone-boundary point k = (0.5, 0, 0.5) (one valley, 0.20 eV lower) and further off at other points. Here k is in the reciprocal axes of the conventional cell. Valleys with a barrier of under 15 meV between them count as one.", "The values without an axis are for grains of all orientations side by side. It can conduct under 5% as well along c as it does at best, so the coefficient there is of little use.", "The highest power factor is sought among the dopings of 10¹⁷ to 10²¹ per cm³ that give the coefficient the carriers' own sign, and leave the Fermi level within 0.5 eV of the gap. At 300, 600 and 900 K it is still rising at one of those limits."]}, "run_times": {"this_property": ["r²SCAN single point (44 atoms, 18 k-points): 30 s on 4 vCPUs (Intel Xeon).", "r²SCAN single point (44 atoms, 72 k-points): 10 s on 16 vCPUs (Intel Xeon).", "r²SCAN single point with band energies, 3 runs (44 atoms, 18 k-points): from 20 s (bands at 6 k-points) to 31 s (bands at 56 k-points) on 16 vCPUs, summing to 78 s.", "r²SCAN+SOC single point with band energies, 6 runs (44 atoms, 18 k-points): from 3.4 min (bands at 5 k-points) to 18 min (bands at 49 k-points) on 16 vCPUs, summing to 60 min.", "Gaussian-process model of a hybrid's correction to the bands, 3 runs: 2 to 3 s each on 4 vCPUs (Intel Xeon), summing to 7 s.", "HSE06+SOC single point with band energies, 5 runs (44 atoms, 8 k-points, bands at 6 k-points, light settings): 12 to 24 min each on 32 vCPUs, summing to 84 min.", "BoltzTraP2, band interpolation and Boltzmann transport (44 atoms, 32 bands, 111 irreducible k-points): 8 s on 4 vCPUs (Intel Xeon).", "BoltzTraP2, band interpolation and search for valleys (44 atoms, 32 bands, 111 irreducible k-points): 2 s on 4 vCPUs (Intel Xeon).", "Together these used 61 vCPU-hours."]}}